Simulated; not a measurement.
{"formula": "Ag2FeGaO4", "space_group": "P-3m1", "property": "electronic permittivity and Born charges", "method": {"name": "HSE06 perturbation theory, with the ions held, on the structure from r²SCAN+U (U = 2.5 eV on Fe), in its magnetic order and averaged over that order's domains", "program": "dft", "known_error": "In our tests of HSE06 on 15 magnetic insulators, beside four in which it gave no value or didn't finish, the electronic permittivity was typically 6% from the measured one, and no crystal's mean error was much over 10%, except in two compounds of Eu, whose values were 20 and 51% too high."}, "notes": ["The indices and the reflectance, at normal incidence, hold well below the gap and above the vibrations, and the polarisability is by Clausius and Mossotti's relation. A single permittivity is a mean over directions, and the single index and the reflectance follow from the mean electronic permittivity. The principal indices are listed lowest first, and the birefringence is their spread.", "Tensors have x along a and y in the plane of a and b, and a Born tensor is that of the atom at its site's listed position, with a row for each direction of the field. An element's sites are numbered in the structure's order.", "The structure's stability wasn't tested in HSE06.", "The remaining notes are on the crystal's structure and ground state.", "In our tests on oxides, the gap in r²SCAN with a U missed measured ones by 0.5 eV on average, and was about as often too wide as too narrow.", "r²SCAN+U can choose the wrong magnetic order, or give one to a crystal that really has none."], "caution": "Some of these results are doubtful; see the notes after them.", "values": {"electronic_permittivity": 5.6, "refractive_index": 2.37, "principal_refractive_indices": [2.287, 2.405, 2.405], "birefringence": 0.118, "reflectance_below_the_gap": 0.165, "electronic_polarisability_Å3_per_formula_unit": 14.1, "electronic_permittivity_tensor": [[5.78, 0, 0], [0, 5.78, 0], [0, 0, 5.23]], "born_charges_e": [{"site": "Ag", "mean": 1.14, "tensor": [[0.73, 0, 0], [0, 0.73, 0], [0, 0, 1.95]]}, {"site": "Fe", "mean": 3.61, "tensor": [[4.2, 0, 0], [0, 4.2, 0], [0, 0, 2.42]]}, {"site": "Ga", "mean": 3.37, "tensor": [[3.5, 0, 0], [0, 3.5, 0], [0, 0, 3.11]]}, {"site": "O1", "mean": -2.34, "tensor": [[-2.46, 0, 0], [0, -2.46, 0], [0, 0, -2.11]]}, {"site": "O2", "mean": -2.29, "tensor": [[-2.13, 0, 0], [0, -2.13, 0], [0, 0, -2.6]]}]}, "structure": {"cell": {"a": 3.012, "c": 12.442}, "sites": [["Ag", "2d", "1/3", "2/3", 0.2512], ["Fe", "1a", 0, 0, 0], ["Ga", "1b", 0, 0, 0.5], ["O", "2d", "1/3", "2/3", 0.0834], ["O", "2d", "1/3", "2/3", 0.4201]], "relaxed_in": "r²SCAN+U (U = 2.5 eV on Fe)", "starting_structure": "a calculated one from the Open Quantum Materials Database"}, "ground_state": {"method": "r²SCAN+U", "program": "dft", "energy_above_hull_meV_per_atom": 2, "magnetic_order": "antiferromagnetic"}, "notes_on_the_results": {"notes": ["Where the gap without exact exchange is narrow or closed, as it is here, HSE06's electronic permittivity can be far off."]}, "run_times": {"this_property": ["HSE06 single point (32 atoms, 24 k-points, spin-polarised): 80 s on 16 vCPUs (AMD EPYC).", "HSE06 DFPT permittivity and Born charges with their ground state (32 atoms, 24 k-points, further k-points of its own for the field's response, spin-polarised): 46 min on 32 vCPUs (AMD EPYC).", "Together these used 25 vCPU-hours."]}}